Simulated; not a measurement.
{"formula": "K2AgEuCl6", "space_group": "R-3m", "property": "plasma frequency and Fermi velocity", "method": {"name": "r²SCAN+rVV10", "program": "The DFT code and BoltzTraP2 26.3.1", "known_error": "In our tests on 28 metals, its plasma frequencies missed the measured ones by 13% in the median and were mostly too high, most of all in the magnets Fe and FeSn, at 1.7 and 2.6 times the measured."}, "notes": ["BoltzTraP2 interpolated the bands from 198 irreducible k-points. The sums over the Fermi surface are at 300 K, without spin–orbit coupling. The plasma frequency is Drude's, unscreened. All electrons are taken to have one mean free path λ, which isn't calculated. Correlations that make electrons heavier are left out.", "These are the figures of the magnetic order that is given, and can change much with that order.", "The remaining notes are on the crystal's structure and ground state.", "r²SCAN can make the volume of a compound of divalent Eu 5% too small. It also binds trivalent Eu too weakly, by about 0.6 eV for each Eu atom beyond its usual error, in our test against measurement."], "caution": "Some of these results are doubtful; see the notes after them.", "values": {"plasma_frequency_eV": 0.77, "rms_fermi_velocity_1e5_m_per_s": 1.33, "resistivity_times_mean_free_path_1e-16_ohm_m2": 125, "lowest_plasma_frequency_eV": 0.75, "highest_plasma_frequency_eV": 0.78, "resistivity_times_mean_free_path_along_best_axis_1e-16_ohm_m2": 124, "resistivity_times_mean_free_path_along_worst_axis_1e-16_ohm_m2": 126, "spin_polarisation_of_current_percent": 100}, "structure": {"cell": {"a": 7.525, "c": 18.257}, "sites": [["K", "6c", 0, 0, 0.2313], ["Ag", "3a", 0, 0, 0], ["Eu", "3b", 0, 0, 0.5], ["Cl", "18h", 0.1618, 0.8382, 0.0859]], "relaxed_in": "r²SCAN+rVV10", "starting_structure": "a calculated one from the Materials Project"}, "ground_state": {"method": "r²SCAN+rVV10", "program": "dft", "energy_above_hull_meV_per_atom": 83, "magnetic_order": "ferromagnetic", "kind_of_order_is_decided_in_this_method": false}, "notes_on_the_results": {"notes": ["The plasma frequency is 0.78 eV in the ab plane and 0.75 along c, with a root mean square of 0.77.", "The resistivity times λ is 124 × 10⁻¹⁶ Ω m² in the ab plane and 126 along c, with a harmonic mean of 125.", "The mean plasma frequency is 0.77 eV for the majority spin and 0.00 eV for the minority spin, which add in squares. In these sums the two spins have 0.38 and 0.00 states per eV and atom. With one relaxation time, the current's spin polarisation is 100%, in favour of the majority spin.", "r²SCAN+rVV10 puts europium's filled 4f states too high, so the real crystal may be a semiconductor, with no Fermi surface.", "The remaining notes are on the crystal's structure and ground state.", "The crystal's relaxation began in space group Fm-3m with 10 atoms in the primitive cell, and didn't keep that symmetry.", "Its Eu has a moment of about 6 μB, which marks it as trivalent, or nearly so. The real trivalent ion has no moment in its ground state, since its orbital moment, which is left out here, cancels its spin. r²SCAN+rVV10 also puts its one empty majority-spin 4f level at or just above the Fermi level, which closes any real gap or makes it far too narrow.", "The magnetic order is undecided, since the lowest states are too close to rank with confidence.", "r²SCAN puts europium's filled 4f states too high, which often closes a gap, and then makes its magnetic order unreliable. In that functional the crystal's electrons nearly fill whole bands, so the real one may well be a semiconductor.", "r²SCAN+rVV10 can choose the wrong magnetic order in a metal."]}, "run_times": {"this_property": ["r²SCAN+rVV10 single point with band energies, 5 runs (10 atoms, 7×7×7 k-mesh, spin-polarised): from 22 s (bands at 44 k-points) to 76 s (bands at 320 k-points) on 16 vCPUs (Intel Xeon), summing to 3.4 min.", "BoltzTraP2, band interpolation and Boltzmann transport, 3 runs (10 atoms, 5 bands): from 4 s (44 irreducible k-points) to 4 s (198 irreducible k-points) on 4 vCPUs (AMD EPYC), summing to 12 s.", "Together these used 54 vCPU-minutes."]}}